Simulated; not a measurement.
{"formula": "Tl2SmHoS4", "space_group": "P2/m", "property": "effective masses", "method": {"name": "r²SCAN+rVV10 without spin–orbit coupling or phonons, as the bare bands' conductivity masses, averaged over each edge's carriers at 300 K", "program": "Our DFT code and BoltzTraP2 26.3.1", "known_error": "We have no test with 4f electrons in the core, and in our tests against HSE06 with spin–orbit coupling, r²SCAN's mean masses were 8% off for the electrons of 12 semiconductors and 13% off for the holes of nine, which were mostly too light."}, "notes": ["A carrier's mass is the harmonic mean over directions.", "The distance to the next band is the least at one k-point, among the states within 0.1 eV of the edge.", "Spin–orbit coupling on its heavy atoms can change the masses markedly.", "Real 4f levels, which are left out, can lie within the gap, and then take the place of a band edge.", "Coordinates of k are in the reciprocal axes of the conventional cell.", "The remaining notes are on the crystal's structure and ground state.", "Sm and Ho are calculated as trivalent, with their 4f electrons held in the core, so those moments and levels are left out. Their PAW files are pslibrary's, regenerated with an added f projector that was set by agreement with VASP.", "Sm's empty 4f level may really lie below the conduction band, and narrow the gap.", "The gap in r²SCAN+rVV10 is typically 20 to 30% too narrow, by our tests.", "With spin–orbit coupling a gap in r²SCAN+rVV10 is usually too narrow, so it needn't be nearer the real one than the gap without.", "The ground state's values with spin–orbit coupling are our DFT code's without it, plus the changes that VASP finds in r²SCAN, since our DFT code can't add it with our PAW files that hold 4f electrons in the core."], "caution": "The crystal's structure or ground state is in some doubt; see the notes after the results.", "values": {"electron_mass_mₑ": 1.0, "electron_masses_by_direction_mₑ": {"at 7° from the normal to the bc plane": 0.87, "along b": 1.1, "at 7° from c": 1.1}, "electron_density_of_states_mass_mₑ": 1.5, "effective_density_of_conduction_states_at_300_K_per_cm3": 4.8e+19, "conduction_bottom_at": "near k = (0.5, 0.46, −0.5)", "distance_to_the_next_conduction_band_eV": 0.0, "hole_mass_mₑ": 0.36, "hole_masses_by_direction_mₑ": {"normal to the ab plane": 0.2, "along b": 0.57, "along a": 0.57}, "hole_density_of_states_mass_mₑ": 0.39, "effective_density_of_valence_states_at_300_K_per_cm3": 6.1e+18, "valence_top_at": "zone-boundary point k = (0, 0, 0.5)", "distance_to_the_next_valence_band_eV": 0.76}, "structure": {"cell": {"a": 6.969, "b": 4.022, "c": 7.805, "beta": 107.3}, "sites": [["Tl", "1a", 0, 0, 0], ["Tl", "1e", 0.5, 0.5, 0], ["Sm", "1f", 0, 0.5, 0.5], ["Ho", "1g", 0.5, 0, 0.5], ["S", "2m", 0.2407, 0, 0.7031], ["S", "2n", 0.2728, 0.5, 0.2997]], "relaxed_in": "r²SCAN+rVV10", "starting_structure": "a calculated one from the Alexandria database"}, "ground_state": {"method": "r²SCAN+rVV10", "program": "our DFT code", "energy_above_hull_meV_per_atom": 3, "magnetic_order_without_4f_moments": "none"}, "notes_on_the_results": {"notes": ["The remaining notes are on the crystal's structure and ground state.", "The ground state's band edges weren't searched for again with spin–orbit coupling, so its gap with that may be too wide."]}, "run_times": {"this_property": ["Our DFT code, r²SCAN+rVV10 single point with band energies (8 atoms, 48 k-points, bands at 75 k-points): 15 s on 4 vCPUs (Intel Xeon).", "Our DFT code, r²SCAN+rVV10 single point with band energies, 4 runs (8 atoms, 48 k-points): from 6 s (bands at 255 k-points) to 12 s (bands at 320 k-points) on 16 vCPUs (Intel Xeon), summing to 37 s.", "BoltzTraP2, band interpolation and Boltzmann transport (8 atoms, 5 bands, 565 irreducible k-points): 8 s on 4 vCPUs (AMD EPYC).", "Together these used 11 vCPU-minutes."]}}